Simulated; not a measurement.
{"formula": "GaTe", "space_group": "P-6m2", "property": "infrared spectrum", "method": {"name": "r²SCAN+rVV10, from the harmonic vibrations at Γ and the Born charges, with the response to a field in r²SCAN", "program": "dft", "known_error": "In our tests of r²SCAN on 200 measured infrared and Raman lines of 41 crystals, half of the frequencies were within 1.6% and nine in ten within 7%, soft ones worst, but no intensity was compared with a measurement."}, "notes": ["By symmetry, the optical modes are 4A1′ + 4E″, seen in Raman spectra alone; 3A2″, seen in infrared spectra alone; and 3E′, seen in both Raman and infrared spectra.", "Only a few kinds of bond are examined in naming a mode's motion, so it may also stretch others.", "The lines are at their harmonic, transverse frequencies. Stability away from Γ wasn't calculated. Intensities are areas, averaged over directions and for a mole of the formula as it's written. A relative one has the largest as 100, and is null where symmetry forbids the line. Brackets give the direction of the field that is absorbed. Only the main shares of the kinetic energy are given.", "The values leave out spin–orbit coupling.", "The remaining notes are on the crystal's structure and ground state.", "Without spin–orbit coupling, a narrow gap in r²SCAN+rVV10 of a compound of Sb, Te, Hg or Tl can be too wide as well as too narrow."], "caution": "Some of these results are doubtful; see the notes after them.", "structure": {"cell": {"a": 4.071, "c": 16.916}, "sites": [["Ga", "2g", 0, 0, 0.0717], ["Ga", "2h", "1/3", "2/3", 0.4283], ["Te", "2g", 0, 0, 0.354], ["Te", "2i", "2/3", "1/3", 0.1461]], "relaxed_in": "r²SCAN+rVV10", "starting_structure": "a calculated one from the Alexandria database"}, "values": {"infrared_active_lines": 6, "strongest_line_cm-1": 181, "its_intensity_km_per_mol": 141, "total_intensity_km_per_mol": 201, "highest_polar_longitudinal_frequency_cm-1": 203, "lines": [{"frequency_cm-1": 17, "symmetry": "E′ (⊥ c)", "relative_intensity": 0, "raman_active": true, "kinetic_energy": "Te 64%, Ga 36%"}, {"frequency_cm-1": 30, "symmetry": "A2″ (∥ c)", "relative_intensity": 0, "raman_active": false, "kinetic_energy": "Te 64%, Ga 36%"}, {"frequency_cm-1": 45, "symmetry": "E″", "relative_intensity": null, "raman_active": true, "kinetic_energy": "Te 66%, Ga 34%"}, {"frequency_cm-1": 47, "symmetry": "E″", "relative_intensity": null, "raman_active": true, "kinetic_energy": "Te 65%, Ga 35%"}, {"frequency_cm-1": 98, "symmetry": "A1′", "relative_intensity": null, "raman_active": true, "kinetic_energy": "Te 94%"}, {"frequency_cm-1": 103, "symmetry": "A1′", "relative_intensity": null, "raman_active": true, "kinetic_energy": "Te 94%"}, {"frequency_cm-1": 175, "symmetry": "E″", "relative_intensity": null, "raman_active": true, "kinetic_energy": "Ga 66%, Te 34%", "motion": "stretches Ga–Te"}, {"frequency_cm-1": 176, "symmetry": "E″", "relative_intensity": null, "raman_active": true, "kinetic_energy": "Ga 65%, Te 35%", "motion": "stretches Ga–Te"}, {"frequency_cm-1": 181, "symmetry": "E′ (⊥ c)", "relative_intensity": 100, "raman_active": true, "kinetic_energy": "Ga 65%, Te 35%", "motion": "stretches Ga–Te"}, {"frequency_cm-1": 182, "symmetry": "E′ (⊥ c)", "relative_intensity": 33, "raman_active": true, "kinetic_energy": "Ga 64%, Te 36%", "motion": "stretches Ga–Te"}, {"frequency_cm-1": 197, "symmetry": "A2″ (∥ c)", "relative_intensity": 10, "raman_active": false, "kinetic_energy": "Ga 65%, Te 35%"}, {"frequency_cm-1": 201, "symmetry": "A2″ (∥ c)", "relative_intensity": 0, "raman_active": false, "kinetic_energy": "Ga 64%, Te 36%"}, {"frequency_cm-1": 287, "symmetry": "A1′", "relative_intensity": null, "raman_active": true, "kinetic_energy": "Ga 94%"}, {"frequency_cm-1": 287, "symmetry": "A1′", "relative_intensity": null, "raman_active": true, "kinetic_energy": "Ga 94%"}]}, "ground_state": {"method": "r²SCAN+rVV10", "program": "dft", "energy_above_hull_meV_per_atom": 0, "magnetic_order": "none"}, "notes_on_the_results": {"notes": ["The Born charges, as means over directions and each element's atoms, are 1.65 for Ga and −1.65 for Te. A line's dipole needn't follow from the mean Born charges, since their principal values run from 0.78 to 2.09 for Ga and from −2.10 to −0.78 for Te.", "The lowest vibration at Γ, at 17 cm⁻¹, is too near zero to tell whether the crystal would distort."]}, "run_times": {"this_property": ["r²SCAN+rVV10 finite-difference Γ-point phonons with their ground state (8 atoms, 128 k-points): 26 s on 16 vCPUs (AMD EPYC).", "r²SCAN DFPT permittivity and Born charges with their ground state (8 atoms, 128 k-points, 432-point k-mesh for the density and further k-points of its own for the field's response): 83 s on 16 vCPUs (Intel Xeon).", "Together these used 29 vCPU-minutes."]}}